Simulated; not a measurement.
{"formula": "CaPd3B", "space_group": "Cmcm", "property": "optical response and colour of a metal", "method": {"name": "r²SCAN", "program": "dft", "known_error": "In our tests on 21 metals, its reflectance near 633 nm missed the measured one by 4 percentage points in the median, but by 19 to 28 in copper, TiN and AuAl₂, and in an earlier test by 38 in VN."}, "notes": ["The spectrum is that of independent particles, without local fields or spin–orbit coupling. The free electrons' damping isn't calculated, but taken as 0.1 eV. The transitions between bands are smeared by 0.1 eV, and their lifetimes, which would smooth peaks and dips, are left out.", "A reflectance is a flat surface's at normal incidence, and the colour is that of its mirror reflection in daylight. They and ε are means over polarisations. The film is free-standing and has that mean ε, and the sunlight is AM1.5G. The sphere is far smaller than the wavelength, and a value for a range is a mean over photon energy.", "The lowest plasmon is taken as the first energy at which ε₁ rises through zero with an ε₂ under 2, or under 5 if that zero is sharp. The strongest peak of energy loss can lie far higher. Over 8 eV ε₁ often grazes zero, so the plasmon can be many eV wide, and another zero could have counted. Its energy hasn't been tested against measurement."], "structure": {"cell": {"a": 5.887, "b": 6.229, "c": 8.526}, "sites": [["Ca", "4c", 0, 0.4819, 0.25], ["Pd", "4c", 0, 0.9601, 0.25], ["Pd", "8d", 0.25, 0.25, 0], ["B", "4a", 0, 0, 0]], "relaxed_in": "r²SCAN", "starting_structure": "a calculated one from the Alexandria database"}, "values": {"unscreened_plasma_energy_of_free_electrons_eV": 3.72, "least_unscreened_plasma_energy_over_polarisations_eV": 2.74, "polarisation_of_plasmon_and_onset": "along c", "lowest_plasmon_eV": 12.09, "interband_onset_eV": null, "reflectance_percent": {"450 nm": 50, "550 nm": 57, "633 nm": 54, "650 nm": 53}, "permittivity_at_633_nm": {"ε1": 2.0, "ε2": 23}, "interband_ε2": {"0.5 eV": 45, "0.75 eV": 32, "1 eV": 22, "1.25 eV": 14, "1.5 eV": 14, "2 eV": 23, "3 eV": 7.7, "5 eV": 4.0}, "colour_CIELAB": {"L*": 80, "a*": -4, "b*": 5, "C*": 7}, "sunlight_absorbed_by_an_opaque_piece_percent": 45, "daylight_through_a_10_nm_film_percent": 24, "width_of_hyperbolic_range_eV": 0.0, "absorption_of_a_small_sphere_in_water_um2_per_um3": {"400 to 700 nm": 22, "700 to 1350 nm": 7.1}, "mean_interband_ε2_from_800_to_2500_nm": 24}, "ground_state": {"method": "r²SCAN", "program": "dft", "energy_above_hull_meV_per_atom": 87, "magnetic_order": "none"}, "notes_on_the_results": {"notes": ["The free electrons' plasma energy is 3.72 eV (2.7 along a, 4.1 along b and 4.2 along c). The plasmon is given for light polarised along c, where the crystal conducts best. That polarisation's ε₁ first rises through zero at 1.36 eV, but with an ε₂ of 11 that is too damped to count as a plasmon. The lowest zero that is sharp, or has little loss, is the plasmon at 12.09 eV.", "Up to 8 eV, the mean ε₂ of the transitions between bands has local peaks of 22 at 2.0 eV and 5.5 at 5.9 eV. For light polarised along c, the ε₂ of the transitions between bands is already over 1 at 0.3 eV, the lowest energy that is looked at, so no onset is given. A clear window, in which it stays under 1 just above the plasmon, is looked for only where the plasmon lies under 5 eV.", "At 633 nm, depending on the polarisation, it reflects 57% along a, 52% along b and 54% along c, a contrast of 6 points by the unrounded values.", "Between 0.5 and 5 eV, a small sphere of it in water absorbs with its most prominent peak at 4.36 eV, where its cross-section for each volume is 73 μm² per μm³ and ε is −0.77 + 4.3i for the polarisation that absorbs most. The sphere's plasmon needs ε₁ near −3.5 and a small ε₂.", "From 1.00 eV to 1.51 eV, ε₁ is negative for one polarisation and positive for another, and that is the widest of several such stretches. But to count as hyperbolic it has to be larger in size than ε₂ in both, and no such range is 0.05 eV wide. Within that stretch it comes nearest at 1.34 eV, where ε is 8.4 + 16i along a, −7.0 + 13i along b and −0.90 + 11i along c."]}, "run_times": {"this_property": ["r²SCAN single point with independent-particle optics (10 atoms, 400 k-points, 100-point k-mesh for the optics, 156 bands, k·p interpolation between the k-points): 2.4 min on 4 vCPUs (Intel Xeon)."]}}